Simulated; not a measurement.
{"formula": "La2CoAgGa", "space_group": "P4/mmm", "property": "relaxed structure and formation energy", "method": {"name": "r²SCAN", "program": "dft", "known_error": "On alloys and other crystals with few anions or none in our tests, it missed measured formation enthalpies by 0.05 eV per atom and volumes by 1.5% on average. Its competing phases and elements may have used any of our builds. Put on one zero, their energies agreed within 0.13 meV per atom in nine of ten, but about one magnetic run in fifty ended in another state."}, "notes": ["A learned potential took the relaxation's first steps, and DFT finished it. No distortion of lower symmetry was looked for, except any that an order of spins or orbitals brings, so the crystal may be unstable against one.", "The hull is built from a list of measured and predicted phases of these elements, in the same method. Most of those were relaxed by a learned potential and then loosely by DFT, which in a few left the potential's cell as it was.", "In our tests the cohesive energies of 22 transition metals missed by 0.4 eV per atom on average, and a compound carries its elements' errors in proportion.", "The states at the Fermi level are averaged over about 0.1 eV.", "Our list of phases has no other structure of this formula, so none was compared.", "r²SCAN puts the magnetic metals Cr, Fe and Co too low in energy beside many of their compounds, so one that has been made can seem unstable, most of all where that element is among its competing phases. In our tests, the formation energies of CoSb, Co₂P, Zr₂Co, HfCo₂, FeGe, FeSi and Cr₃Si lay about 0.1 to 0.2 eV per atom above measured ones, but those of Pt's alloys with Cr or Fe (CrPt₃, FePt, FePt₃ and Fe₃Pt) lay about as far below."], "structure": {"cell": {"a": 5.27, "c": 4.559}, "sites": [["La", "2e", 0, 0.5, 0.5], ["Co", "1b", 0, 0, 0.5], ["Ag", "1c", 0.5, 0.5, 0], ["Ga", "1a", 0, 0, 0]], "relaxed_in": "r²SCAN", "before_relaxation": {"source": "a calculated one from the Alexandria database", "space_group": "P4/mmm", "cell": {"a": 5.291, "c": 4.598}, "sites": [["La", "2e", 0, 0.5, 0.5], ["Co", "1b", 0, 0, 0.5], ["Ag", "1c", 0.5, 0.5, 0], ["Ga", "1a", 0, 0, 0]]}}, "values": {"formation_energy_eV_per_atom": -0.258, "energy_above_hull_meV_per_atom": 125, "cohesive_energy_eV_per_atom": 3.92, "band_gap_eV": 0.0, "states_at_fermi_level_per_eV_per_atom": 0.85, "unenhanced_sommerfeld_coefficient_mJ_per_K2_per_mol_of_atoms": 2.0, "density_g_per_cm3": 6.74, "volume_Å3_per_atom": 25.32, "magnetic_order": "none", "dimensions_of_bonding": 3, "is_polar": false, "nearest_neighbours_Å": {"Co–Ga": 2.28, "La–Co": 2.64, "La–Ag": 3.48}, "neighbours": {"La": "2 Co at 2.64 Å (180° apart), 4 Ag at 3.48 Å, 4 Ga at 3.48 Å and 4 La at 3.73 Å", "Co": "2 Ga at 2.28 Å (180° apart) and 4 La at 2.64 Å", "Ag": "8 La at 3.48 Å", "Ga": "2 Co at 2.28 Å (180° apart)"}, "shortest_distances_of_other_pairs_Å": {"Ag–Ga": 3.73}, "lowest_mixture_of_other_formulas": [{"formula": "LaGa", "space_group": "Cmcm", "share_of_atoms": 0.4, "formation_energy_eV_per_atom": -0.69, "structure_is_from": "the Materials Project"}, {"formula": "LaAg", "space_group": "Pnma", "share_of_atoms": 0.4, "formation_energy_eV_per_atom": -0.268, "structure_is_by_analogy": true}, {"formula": "Co", "share_of_atoms": 0.2}], "energy_above_that_mixture_meV_per_atom": 125}, "notes_on_the_results": {"notes": ["The formation energy is relative to double hcp La, ferromagnetic fcc Co (lower in r²SCAN than its usual form), fcc Ag and α-Ga.", "No lower state came from starting with parallel or opposed spins. The first, coarse run had moments, which died in the relaxation."]}, "run_times": {"relaxation_and_ground_state": ["The learned potential PET-OMat, first guess at the structure, which DFT may not use (5 atoms): 6 s on 4 vCPUs (AMD EPYC).", "r²SCAN single point, 16 runs: from 9 s (5 atoms, 360 k-points, light settings) to 49 s (10 atoms, 192 k-points, spin-polarised, light settings) on 4 vCPUs (Intel Xeon), summing to 7.0 min.", "r²SCAN relaxation, 2 runs (5 atoms, 288 k-points, spin-polarised, 5 steps): 39 to 41 s each on 4 vCPUs (Intel Xeon).", "r²SCAN single point with band energies (5 atoms, 360 k-points, bands at 165 k-points): 18 s on 4 vCPUs (Intel Xeon).", "Together these used 35 vCPU-minutes."]}}